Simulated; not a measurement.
{"material": "amorphous Hf₅₁Nb₃₁Y₁₈ oxide", "nominal_atomic_percent": {"Hf": 16.64, "Nb": 10.11, "O": 67.37, "Y": 5.87}, "how_its_cells_were_made": "The learned potential PET-MAD-S 1.6 cooled 6 melts of about 100 atoms (starting temperature 4200 to 4500 K) at 92 to 99 K/ps, with its pressure corrected to DFT's, to 45% of their starting temperature, and then to 300 K in a few ps. VASP, in r²SCAN+rVV10 without spin, then relaxed each glass's atoms and volume at 0 K. Springs kept the hot anions from pairing. So fast a quench leaves more disorder than a real glass has, and the composition may really crystallise or unmix.", "cell": "Number 3 of 6. One cell's values scatter about the glass's.", "atoms_in_the_cell": {"Hf": 17, "Nb": 10, "O": 68, "Y": 6}, "structure": {"method": "A learned potential's quench, last relaxed in r²SCAN+rVV10 by our DFT code.", "cubic_cell_side_angstrom": 10.867, "positions_angstrom": {"Hf": [[2.5, 5.89, 6.54], [7.15, 4.7, 0.49], [7.35, 3.49, 5.43], [5.77, 1.19, 7.35], [5.97, 9.3, 4.82], [8.45, 0.44, 4.75], [10.61, 9.48, 2.61], [3.61, 3.57, 4.44], [4.78, 4.42, 8.34], [6.02, 1.91, 2.65], [3.89, 4.13, 0.54], [4.64, 8.26, 7.6], [3.4, 6.98, 2.64], [10.08, 10.27, 10.25], [6.05, 6.22, 4.16], [1.36, 8.8, 5.35], [0.49, 0.33, 7.34]], "Nb": [[6.93, 1.0, 10.4], [3.72, 0.86, 9.83], [0.89, 5.76, 0.38], [3.17, 0.52, 4.85], [9.4, 2.2, 1.92], [8.37, 3.3, 8.5], [2.24, 8.98, 10.48], [7.27, 7.84, 1.78], [0.41, 6.04, 4.09], [8.05, 7.11, 9.13]], "O": [[0.99, 2.29, 7.02], [9.84, 5.04, 4.45], [9.98, 3.35, 9.2], [7.53, 1.41, 8.43], [7.41, 7.83, 3.86], [3.15, 4.35, 9.47], [10.74, 9.19, 6.65], [10.36, 6.09, 10.15], [1.29, 5.33, 7.91], [8.13, 10.54, 10.51], [1.67, 4.72, 4.8], [5.49, 0.14, 9.2], [6.45, 10.82, 3.48], [5.66, 3.38, 4.17], [7.61, 1.46, 1.43], [10.49, 1.17, 0.74], [6.22, 9.01, 0.91], [4.05, 1.18, 3.0], [5.43, 4.95, 10.24], [6.36, 3.48, 7.23], [4.53, 2.31, 8.63], [9.48, 0.15, 3.02], [10.17, 0.7, 8.82], [6.74, 5.87, 2.25], [5.34, 0.9, 0.7], [2.08, 2.04, 4.35], [1.8, 7.18, 10.11], [3.66, 9.21, 9.25], [2.85, 10.75, 0.47], [0.53, 9.41, 0.78], [0.48, 6.27, 2.17], [5.45, 7.57, 5.73], [10.46, 8.05, 4.04], [7.31, 2.91, 10.23], [5.69, 3.53, 1.45], [4.29, 1.64, 5.78], [0.9, 9.5, 9.13], [2.15, 7.33, 4.09], [10.86, 2.68, 3.0], [8.9, 3.87, 1.27], [1.35, 10.15, 3.7], [4.16, 5.56, 3.97], [7.68, 6.73, 0.17], [10.12, 0.87, 5.72], [8.95, 8.59, 1.73], [7.04, 1.42, 5.81], [6.5, 7.84, 8.49], [1.1, 3.95, 0.34], [8.99, 3.37, 6.63], [9.08, 6.76, 7.57], [2.69, 7.98, 6.76], [3.99, 9.78, 4.23], [2.23, 0.88, 8.79], [9.32, 8.48, 9.48], [5.16, 7.9, 2.99], [8.17, 2.4, 3.76], [7.89, 9.59, 5.6], [4.2, 6.3, 7.82], [2.17, 10.54, 6.22], [3.03, 8.46, 1.36], [7.8, 5.08, 9.14], [7.38, 5.5, 5.38], [5.3, 10.07, 6.66], [3.09, 3.6, 2.45], [3.68, 4.23, 6.43], [2.99, 5.83, 1.08], [0.53, 6.82, 5.94], [3.1, 2.3, 0.08]], "Y": [[0.24, 7.42, 8.31], [0.01, 2.97, 5.26], [1.34, 3.23, 8.95], [4.53, 10.02, 1.94], [1.87, 1.89, 1.96], [8.88, 7.6, 5.6]]}}, "density": {"method": "The volume that VASP's r²SCAN+rVV10 gave after the learned potential's quench.", "known_error": "It was 4% from the measured density (root mean square) in 45 oxide glasses and dense films.", "g_per_cm3": 7.23}, "thermal_conductivity": {"method": "Calculated by the harmonic theory of Allen and Feldman, in r²SCAN+rVV10 without spin, by our plane-wave PAW DFT code. That relaxed the cell's atoms again at its volume, to 0.003 eV/Å, and found its force constants by perturbation theory, at 500 eV and Γ. They were interpolated to 4×4×4 wavevectors, with the long-ranged forces of the Born charges. A mode's diffusivity sums its couplings to the others by the heat flux, and we gave that sum's delta function a Gaussian's standard deviation of 1.1 meV, which is four spacings of the lower half of the modes. The modes have Bose–Einstein statistics, and the structure is frozen at every temperature. Anharmonicity, the long free paths of sound waves, any electrons' heat and a film's interfaces are left out.", "known_error": "It usually reads low, and it failed its check on films. For about 55 bulk oxide glasses at room temperature, it gave a median 0.8 of the measured value, and 0.65 to 1.1 for eight in ten. About a quarter of those were measured as diffusivities, which we multiplied by our own heat capacities. For 19 oxide and nitride films the median was 0.8 too, but that range was 0.5 to 1.6, and it predicted the changes between one laboratory's films no better than assuming none. In–Zn and In–Ga–Zn oxides read 0.45 to 0.75, and no oxide of Hf or Zr could be checked. Other temperatures are nearly unchecked, and the cold values can be much lower still, as Si₃N₄'s was at 100 K.", "cautions": ["Some of these results are doubtful; see the notes after them."], "at_300_k_w_per_m_k": 0.844, "along_x_y_and_z_at_300_k_w_per_m_k": [0.823, 0.832, 0.878], "by_temperature_w_per_m_k": {"100 K": 0.421, "150 K": 0.58, "200 K": 0.697, "250 K": 0.783, "300 K": 0.844, "400 K": 0.923, "500 K": 0.967, "600 K": 0.994}, "notes_on_the_results": {"cautions": ["In this cell, some interpolated modes away from Γ are imaginary, and are left out."]}}, "dielectric_response": {"method": "Perturbation theory in r²SCAN+rVV10 by our DFT code, on a shifted 2×2×2 mesh, with the ions' part from the harmonic modes at Γ. One soft mode can dominate that part in a cell.", "known_error": "These weren't themselves checked against measurements. In 356 oxide cells both constants were a median 2% above those of a method in VASP, whose static constant erred by about 25% against measured oxides. That one was 1.6 to 1.8 times too high for five of nine films with much La or Zr, and only 0.4 to 0.6 of the four highest measured constants, those of Nb₂O₅, SrTa₂O₆, LaLuO₃ and a bismuth borate.", "electronic_dielectric_constant": 4.48, "static_dielectric_constant": 22.3, "mean_born_charges_e": {"Hf": 5.13, "Nb": 5.74, "O": -2.49, "Y": 4.05}}, "run_times": ["r²SCAN+rVV10 relaxation, perturbation theory with a field and Allen–Feldman sums in our DFT code (101 atoms): 743 s on 16 vCPUs (AMD EPYC)."]}